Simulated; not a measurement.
{"formula": "La3CuSe6", "space_group": "P2_1/m", "property": "relaxed structure and formation energy", "method": {"name": "r²SCAN+rVV10", "program": "dft"}, "notes": ["A learned potential took the relaxation's first steps, and DFT finished it. No distortion of lower symmetry was looked for, except any that an order of spins or orbitals brings, so the crystal may be unstable against one.", "The hull is built from a list of measured and predicted phases of these elements, in the same method. Most of those were relaxed by a learned potential and then loosely by DFT, which in a few left the potential's cell as it was.", "In our tests the cohesive energies of 22 transition metals missed by 0.4 eV per atom on average, and a compound carries its elements' errors in proportion.", "A label such as La1 counts that element's sites, in the structure's order.", "The formation energy is relative to double hcp La, fcc Cu and trigonal Se.", "r²SCAN+rVV10 puts Cu's and Ag's filled d levels too high, so such a compound's gap is typically 0.6 to 1.1 eV too narrow, and can close."], "structure": {"cell": {"a": 7.259, "b": 17.357, "c": 8.192, "beta": 90.83}, "sites": [["La", "2e", 0.2292, 0.25, 0.0494], ["La", "2e", 0.7648, 0.25, 0.5574], ["La", "4f", 0.2535, 0.086, 0.4385], ["La", "4f", 0.2817, 0.5901, 0.0536], ["Cu", "4f", 0.0989, 0.0274, 0.7998], ["Se", "2e", 0.1148, 0.25, 0.3908], ["Se", "2e", 0.861, 0.25, 0.9065], ["Se", "4f", 0.1109, 0.0797, 0.0854], ["Se", "4f", 0.1134, 0.5818, 0.3927], ["Se", "4f", 0.4166, -0.0003, 0.7445], ["Se", "4f", 0.4136, 0.179, 0.7403], ["Se", "4f", 0.4308, 0.6784, 0.7486]], "relaxed_in": "r²SCAN+rVV10", "before_relaxation": {"source": "a guess, made by putting other elements into another crystal's structure, and relaxing or resizing it with learned potentials", "space_group": "P2_1/m", "cell": {"a": 7.36, "b": 17.518, "c": 8.178, "beta": 90.63}, "sites": [["La", "2e", 0.2229, 0.25, 0.0438], ["La", "2e", 0.767, 0.25, 0.5497], ["La", "4f", 0.2509, 0.0863, 0.4439], ["La", "4f", 0.2804, 0.5914, 0.0514], ["Cu", "4f", 0.0963, 0.0239, 0.8067], ["Se", "2e", 0.1141, 0.25, 0.3898], ["Se", "2e", 0.8627, 0.25, 0.901], ["Se", "4f", 0.107, 0.0807, 0.0886], ["Se", "4f", 0.1103, 0.5813, 0.3894], ["Se", "4f", 0.4159, 0.0005, 0.7467], ["Se", "4f", 0.4206, 0.1791, 0.7399], ["Se", "4f", 0.4377, 0.6788, 0.7497]]}}, "values": {"formation_energy_eV_per_atom": -1.836, "energy_above_hull_meV_per_atom": 9, "cohesive_energy_eV_per_atom": 5.14, "band_gap_eV": 1.13, "gap_is_direct": false, "least_direct_gap_eV": 1.16, "density_g_per_cm3": 6.14, "volume_Å3_per_atom": 25.8, "magnetic_order": "none", "dimensions_of_bonding": 3, "is_polar": false, "nearest_neighbours_Å": {"Cu–Se": 2.38, "Se–Se": 2.46, "La–Se": 2.9}, "neighbours": {"La1 and La2": "8 Se at 2.90 to 3.22 Å", "La3": "8 Se at 3.02 to 3.21 Å and 1 Cu at 3.34 Å", "La4": "8 Se at 2.98 to 3.21 Å and 2 Cu at 3.19 and 3.22 Å", "Cu": "4 Se at 2.38 to 2.59 Å and 3 La (1 at 3.19, 1 at 3.22 and 1 at 3.34 Å) [CuSe₄, with angles of 86 to 125°]", "Se1": "4 La (1 at 2.90, 1 at 2.93 and 2 at 3.04 Å)", "Se2": "4 La (1 at 2.90, 1 at 2.93 and 2 at 2.98 Å)", "Se3": "2 Cu at 2.51 and 2.59 Å (94° apart) and 4 La (2 at 3.06, 1 at 3.09 and 1 at 3.21 Å)", "Se4 and Se5": "1 Cu at 2.38 to 2.41 Å and 4 La at 3.02 to 3.21 Å", "Se6 and Se7": "1 Se at 2.46 to 2.49 Å and 4 La at 3.12 to 3.22 Å"}, "shortest_distances_of_other_pairs_Å": {"Cu–Cu": 3.72}, "lowest_mixture_of_other_formulas": [{"formula": "La10Se19", "space_group": "P4_2/n", "share_of_atoms": 0.682, "formation_energy_eV_per_atom": -2.102, "structure_is_from": "the Materials Project"}, {"formula": "LaCuSe2", "space_group": "P2_1/c", "share_of_atoms": 0.259, "formation_energy_eV_per_atom": -1.548, "structure_is_from": "the Materials Project"}, {"formula": "Cu3Se2", "space_group": "P-42_1m", "share_of_atoms": 0.059, "formation_energy_eV_per_atom": -0.182, "structure_is_from": "the Materials Project"}], "energy_above_that_mixture_meV_per_atom": 9}, "notes_on_the_results": {"notes": ["Through its 8 Se, each La shares faces with 2 La and 0 to 2 Cu, edges with 6 La and 0 to 2 Cu, and corners with 6 La and 1 to 4 Cu. Through its 4 Se, Cu shares faces with 2 La, edges with 2 La and 1 Cu, and corners with 6 La.", "An estimate puts this formula's other structure higher. It rests on a stored DFT result in the DFT code's r²SCAN+D4, shifted by a fit to the scale of the DFT code's r²SCAN+rVV10. Only the shift depends on a structure that a learned potential relaxed. The nearest is in space group Pca2_1, and is estimated to lie about 10 meV per atom higher.", "The relaxed crystal is itself among the listed phases, one built by analogy with a form of Sm₃CuSe₆.", "No moments survive from a start with parallel spins.", "The band gap is indirect, from the zone-boundary point k = (0.5, 0, 0) to Γ. The least direct gap lies at Γ. Here k is in the reciprocal axes of the conventional cell."], "on_the_method": {"known_error": "On compounds with a large volume per atom in our tests, it missed measured formation enthalpies by 0.06 eV per atom and volumes by 1.7% on average. Its competing phases and elements may have used any of our builds. Put on one zero, their energies agreed within 0.13 meV per atom in nine of ten, but about one magnetic run in fifty ended in another state."}}, "run_times": {"relaxation_and_ground_state": ["The learned potential PET-MAD, first guess at the structure, which DFT may not use (40 atoms): 18 s on 4 vCPUs (AMD EPYC).", "r²SCAN+rVV10 single point, 2 runs (40 atoms): 19 s (12 k-points, spin-polarised) and 25 s (48 k-points) on 16 vCPUs (AMD EPYC).", "r²SCAN+rVV10 relaxation (40 atoms, 12 k-points, 7 steps): 23 s on 16 vCPUs (AMD EPYC).", "r²SCAN+rVV10 single point with band energies, 3 runs (40 atoms, 12 k-points): from 17 s (bands at 10 k-points) to 43 s (bands at 43 k-points) on 16 vCPUs (AMD EPYC), summing to 91 s.", "Together these used 43 vCPU-minutes."]}}